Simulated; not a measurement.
{"formula": "IrPt2Zn5", "space_group": "I4/mmm", "property": "Mössbauer parameters", "of": {"nucleus": "193Ir"}, "method": {"name": "r²SCAN", "program": "dft", "known_error": "These runs use's own PAW data, which differ from the ground state's."}, "notes": ["Spin–orbit coupling is left out, which can move the gradients at and beside Ir and Pt. In our tests it moved some heavy elements' by next to nothing, and Bi's in Bi₂Se₃ by over half."], "caution": "The crystal's structure or ground state is in some doubt; see the notes after the results.", "values": {"sites": {"Ir": {"isomer_shift_mm_per_s": -0.45, "quadrupole_splitting_mm_per_s": -1.6, "Vzz_1e21_V_per_m2": -10.4, "asymmetry": 0, "Vzz_axis": "along c (towards a neighbouring Pt)"}}}, "structure": {"cell": {"a": 4.442, "c": 11.321}, "sites": [["Ir", "2a", 0, 0, 0], ["Pt", "4e", 0, 0, 0.2534], ["Zn", "2b", 0, 0, 0.5], ["Zn", "8g", 0, 0.5, 0.1245]], "relaxed_in": "r²SCAN", "starting_structure": "a calculated one from the Alexandria database"}, "ground_state": {"method": "r²SCAN", "program": "dft", "energy_above_hull_meV_per_atom": 99, "magnetic_order": "none"}, "notes_on_the_results": {"notes": ["The parameters are for atoms at rest. Velocities are for the γ ray of 73 keV. The splitting has the sign of eQVzz, for the ground level's tabulated quadrupole moment Q of +751 mb (Stone, IAEA, INDC(NDS)-0833, 2021).", "By Löwdin's projections in the DFT code, Ir's d orbitals hold 8.60 electrons, and dxy + dx²−y² − (dxz + dyz)/2 − dz² is +0.11, with z along the axis of Vzz. These counts move charge from anions to cations, so they compare only between sites with like neighbours, and to about 0.03 electron. A positive imbalance makes Vzz more positive, but uneven p orbitals, which aren't counted, often outweigh it.", "The isomer shift is against Ir metal, from the density at the nucleus by a straight line that is fitted to the measured shifts of 7 sites. So few sites make the known error itself unsure, and five of them are complex ions, which we calculated in salts of our own choice.", "The remaining notes are on the crystal's structure and ground state.", "Started from a learned potential's guess instead, DFT relaxes the crystal into another form, with space group I4/mmm and 13.95 Å³ per atom, which is 57 meV per atom lower, and which the energy above the hull doesn't count."]}, "run_times": {"this_property": ["r²SCAN single point with electric field gradients (8 atoms, 4,000 k-points): 74 s on 4 vCPUs (Intel Xeon).", "r²SCAN single point with electric field gradients on a coarser k-mesh as a check (8 atoms, 1,600 k-points): 42 s on 4 vCPUs (Intel Xeon).", "r²SCAN single point (8 atoms, 864 k-points): 60 s on 4 vCPUs (Intel Xeon).", "Together these used 12 vCPU-minutes."]}}